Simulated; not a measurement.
{"formula": "Na2CoGa2O6", "space_group": "C2/m", "property": "relaxed structure and formation energy", "method": {"name": "r²SCAN+U (U = 2.3 eV on Co)", "program": "dft", "known_error": "On oxides and halides with a U in our tests, it missed measured formation enthalpies by 0.03 eV per atom and volumes by 1% on average. Its competing phases and elements may have used any of our builds. Put on one zero, their energies agreed within 0.13 meV per atom in nine of ten, but about one magnetic run in fifty ended in another state."}, "notes": ["A learned potential took the relaxation's first steps, and DFT finished it. No distortion of lower symmetry was looked for, except any that an order of spins or orbitals brings, so the crystal may be unstable against one.", "The hull is built from a list of measured and predicted phases of these elements, in the same method. Most of those were relaxed by a learned potential and then loosely by DFT, which in a few left the potential's cell as it was.", "The energies of the metals with a U, and of O₂, F₂ and Cl₂, each have a shift that is fitted to measured formation enthalpies.", "A label such as O1 counts that element's sites, in the structure's order.", "The formation energy is relative to bcc Na, Co's fitted energy, α-Ga and O₂'s fitted energy.", "Our list of phases has no other structure of this formula, so none was compared.", "Its gap is called direct or indirect in the zone of the magnetic cell, which is twice as large as the crystal's primitive cell and folds its bands.", "In our tests on oxides, the gap in r²SCAN with a U missed measured ones by 0.5 eV on average, and was about as often too wide as too narrow.", "r²SCAN+U can choose the wrong magnetic order, or give one to a crystal that really has none."], "caution": "Some of these results are doubtful; see the notes after them.", "values": {"formation_energy_eV_per_atom": -1.805, "energy_above_hull_meV_per_atom": 31, "band_gap_eV": 1.99, "gap_is_direct": true, "least_direct_gap_eV": 1.99, "density_g_per_cm3": 4.76, "volume_Å3_per_atom": 10.8, "magnetic_order": "antiferromagnetic", "kind_of_order_is_decided_in_this_method": true, "net_moment_μB_per_formula_unit": 0.0, "dimensions_of_bonding": 3, "is_polar": false, "nearest_neighbours_Å": {"Co–O": 1.89, "Ga–O": 1.98, "Na–O": 2.35}, "neighbours": {"Na": "6 O (2 at 2.35, 2 at 2.36 and 2 at 2.43 Å)", "Co": "6 O (2 at 1.89 and 4 at 1.91 Å) [CoO₆ octahedron, angles 85 to 95°]", "Ga": "6 O (4 at 1.98 and 2 at 2.00 Å) [GaO₆ octahedron, angles 81 to 98°]", "O1": "1 Co at 1.89 Å, 2 Ga at 1.98 Å and 2 Na at 2.36 Å", "O2": "1 Co at 1.91 Å, 2 Ga at 1.98 and 2.00 Å and 2 Na at 2.35 and 2.43 Å"}, "shortest_distances_of_other_pairs_Å": {"Ga–Ga": 2.87, "Na–Na": 2.89, "Co–Ga": 2.91, "Na–Co": 3.18, "Na–Ga": 3.19}, "lowest_mixture_of_other_formulas": [{"formula": "NaGaO2", "space_group": "Pna2_1", "share_of_atoms": 0.545, "formation_energy_eV_per_atom": -2.134, "structure_is_from": "the Materials Project"}, {"formula": "NaCo2O4", "space_group": "Pmmn", "share_of_atoms": 0.318, "formation_energy_eV_per_atom": -1.334, "structure_is_from": "the Materials Project"}, {"formula": "Ga2O3", "space_group": "C2/m", "share_of_atoms": 0.114, "formation_energy_eV_per_atom": -2.176, "structure_is_from": "the Materials Project"}, {"formula": "O2", "share_of_atoms": 0.023}], "energy_above_that_mixture_meV_per_atom": 31}, "structure": {"cell": {"a": 5.058, "b": 8.682, "c": 5.663, "beta": 107.09}, "sites": [["Na", "4g", 0, 0.1666, 0], ["Co", "2c", 0, 0, 0.5], ["Ga", "4h", 0, 0.3348, 0.5], ["O", "4i", 0.2555, 0, 0.3147], ["O", "8j", 0.2195, 0.1616, 0.6871]], "relaxed_in": "r²SCAN+U (U = 2.3 eV on Co)", "before_relaxation": {"source": "a calculated one from the Alexandria database", "space_group": "C2/m", "cell": {"a": 5.131, "b": 8.793, "c": 5.753, "beta": 106.92}, "sites": [["Na", "4g", 0, 0.166, 0], ["Co", "2c", 0, 0, 0.5], ["Ga", "4h", 0, 0.3349, 0.5], ["O", "4i", 0.2549, 0, 0.3152], ["O", "8j", 0.2182, 0.1611, 0.6864]]}}, "notes_on_the_results": {"notes": ["Through its 6 O, Na shares edges with 3 Na, 2 Co and 4 Ga, and corners with 2 Co and 4 Ga. Through its 6 O, Co shares edges with 4 Na and 6 Ga, and corners with 4 Na. Through its 6 O, Ga shares edges with 4 Na, 3 Co and 3 Ga, and corners with 4 Na.", "Occupations of the d shells' natural orbitals, out of 1 for each spin, with U = 2.3 eV on Co: Co, majority 1.00 × 3, 0.56 × 2 and minority 1.00 × 2, 0.42, 0.41, 0.14.", "The electrons with a U may settle in several states, and this is the lowest that a search found in this cell."]}, "run_times": {"relaxation_and_ground_state": ["The learned potential PET-OMat, first guess at the structure, which DFT may not use (11 atoms): 10 s on 4 vCPUs (AMD EPYC).", "r²SCAN+U single point, 24 runs: from 5 s (11 atoms, 84 k-points, light settings) to 31 s (11 atoms, 84 k-points, spin-polarised) on 4 vCPUs, summing to 6.2 min.", "r²SCAN+U single point, 10 runs (spin-polarised): from 9 s (22 atoms, 48 k-points, light settings) to 40 s (11 atoms, 360 k-points) on 16 vCPUs, summing to 2.9 min.", "r²SCAN+U search for the lowest filling of the orbitals, 3 runs (spin-polarised, light settings): from 22 s (22 atoms, 12 k-points) to 56 s (11 atoms, 3×3×3 k-mesh) on 4 vCPUs (Intel Xeon), summing to 1.9 min.", "r²SCAN+U relaxation, 4 runs (11 atoms, spin-polarised): from 19 s (84 k-points, 6 steps) to 52 s (180 k-points, 10 steps) on 16 vCPUs (Intel Xeon), summing to 2.4 min.", "r²SCAN+U single point with band energies, 2 runs (22 atoms, 180 k-points, spin-polarised): 15 s (bands at 5 k-points) and 24 s (bands at 96 k-points) on 16 vCPUs.", "Together these used 2.1 vCPU-hours."]}}